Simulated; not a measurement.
{"formula": "BaFeMo2O8", "space_group": "C2/m", "property": "magnetic ordering temperature, exchange couplings and magnons", "method": {"name": "r²SCAN+U (U = 2.5 eV on Fe and 2.7 eV on Mo) fit to collinear orders' energies, with a classical Monte Carlo", "program": "The DFT code and UppASD 6.0.2", "known_error": "On oxides and fluorides with a U it was mostly too low, and came within a quarter of the measured ordering temperature for 7 of 9 in our first test but only 1 of 11 in a second, where it gave 0.1 to 2 times the measured one, and it was far too high for a ferromagnetic iodide."}, "notes": ["These values belong to the calculated collinear order, which may well not be the real one, and another order would have others.", "The couplings are from the energies of collinear orders, with the relaxed crystal held. 10 runs were made, in cells of up to 24 atoms. The k-meshes have 24 points.", "They are fitted to E = −Σ J e·e over pairs of unit vectors, so a positive J favours parallel spins. There are 5 couplings, out to 9.2 Å, which take in those of longer bonds. They have as many terms as there are energies, so nothing tests the fit.", "The Curie–Weiss temperature is much rougher than an ordering temperature, and can have the wrong sign where couplings compete.", "A coupling's neighbours are the number of such pairs that an atom of its first site has, on average.", "With the same couplings, quantum spins S would have mean-field and Curie–Weiss temperatures (S + 1)/S times as large as these classical ones.", "With a U the couplings and magnons may still be too strong. Classical spins order too low, which can hide that in the temperature.", "The remaining notes are on the crystal's structure and ground state.", "In our tests on oxides, the gap in r²SCAN with a U missed measured ones by 0.5 eV on average, and was about as often too wide as too narrow.", "r²SCAN+U can choose the wrong magnetic order, or give one to a crystal that really has none.", "With a U, an order of the d orbitals can distort a crystal far more than it really does."], "caution": "The crystal's structure or ground state is in some doubt; see the notes after the results.", "structure": {"cell": {"a": 9.983, "b": 5.801, "c": 7.087, "beta": 90.79}, "sites": [["Ba", "2a", 0, 0, 0], ["Fe", "2c", 0, 0, 0.5], ["Mo", "4i", 0.335, 0, 0.2441], ["O", "4i", 0.1667, 0, 0.3184], ["O", "4i", 0.3312, 0, 0.9972], ["O", "8j", 0.0792, 0.2464, 0.6833]], "relaxed_in": "r²SCAN+U (U = 2.5 eV on Fe and 2.7 eV on Mo)", "starting_structure": "a calculated one from the Alexandria database"}, "values": {"curie_temperature_K": 0.43, "mean_field_temperature_K": 1.2, "curie_weiss_temperature_K": 1.2, "model_keeps_the_order": true, "magnon_bandwidth_meV": 0.29, "spin_wave_stiffness_meV_Å2": 0.32, "exchange_stiffness_pJ_per_m": 0.0, "mean_spins_with_what_they_induce_μB": {"Fe": 4.0}, "chief_couplings": [{"pair": "Fe–Fe", "distance_Å": 5.77, "neighbours": 4, "J_meV": 0.0}, {"pair": "Fe–Fe", "distance_Å": 5.8, "neighbours": 2, "J_meV": 0.14}, {"pair": "Fe–Fe", "distance_Å": 7.09, "neighbours": 2, "J_meV": 0.0}, {"pair": "Fe–Fe", "distance_Å": 9.09, "neighbours": 4, "J_meV": 0.0}, {"pair": "Fe–Fe", "distance_Å": 9.16, "neighbours": 4, "J_meV": 0.0}]}, "ground_state": {"method": "r²SCAN+U", "program": "dft", "energy_above_hull_meV_per_atom": 39, "magnetic_order": "ferromagnetic", "kind_of_order_is_decided_in_this_method": false}, "notes_on_the_results": {"notes": ["All of one atom's couplings add up to: Fe +0.30 meV.", "In the model this order is stable against every small turn, so no spiral, canting or other order lies lower.", "The magnons are from linear spin-wave theory without anisotropy. Their stiffness is the geometric mean of three principal values that run from 0.08 to 2.4 meV Å².", "The remaining notes are on the crystal's structure and ground state.", "The crystal's relaxation began in space group P-3m1 with 12 atoms in the primitive cell, and didn't keep that symmetry.", "The magnetic order is undecided, since the lowest states are too close to rank with confidence.", "The gap depends on the order: in r²SCAN+U and on the same k-points, another state, with opposed spins and no net moment, has a gap that is 0.16 eV wider."]}, "run_times": {"this_property": ["r²SCAN+U single point, 6 runs (24 atoms, 24 k-points, spin-polarised): 25 to 37 s each on 4 vCPUs (AMD EPYC), summing to 3.1 min.", "r²SCAN+U single point, 4 runs (24 atoms, 24 k-points, spin-polarised): 10 to 23 s each on 16 vCPUs (AMD EPYC), summing to 68 s.", "UppASD, classical Heisenberg Monte Carlo temperature scan with the model's ground state and spin waves (1 spin and 8 couplings per cell, supercells of some thousands of spins): 24 s on 16 vCPUs (AMD EPYC).", "Together these used 37 vCPU-minutes."]}}